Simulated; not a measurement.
{"formula": "Sc3CrC3", "space_group": "Cmcm", "property": "a calculation that gave no result", "of": {"calculation": "magnetocrystalline anisotropy", "settings": {"functional": "r2SCAN", "self-consistent": false}}, "method": {"name": "magnetocrystalline anisotropy, for the crystal as relaxed in r²SCAN", "program": "dft"}, "notes": ["The remaining notes are on the crystal's structure and ground state.", "r²SCAN puts the magnetic metals Cr, Fe and Co too low in energy beside many of their compounds, so one that has been made can seem unstable, most of all where that element is among its competing phases."], "caution": "The crystal's structure or ground state is in some doubt; see the notes after the results.", "structure": {"cell": {"a": 8.172, "b": 9.719, "c": 4.714}, "sites": [["Sc", "4c", 0, 0.1101, 0.25], ["Sc", "8g", 0.2187, 0.3816, 0.25], ["Cr", "4c", 0, 0.6918, 0.25], ["C", "4c", 0, 0.8775, 0.25], ["C", "8g", 0.207, 0.622, 0.25]], "relaxed_in": "r²SCAN", "starting_structure": "a calculated one from the Alexandria database"}, "ground_state": {"method": "r²SCAN", "program": "dft", "energy_above_hull_meV_per_atom": 20, "magnetic_order": "ferromagnetic", "kind_of_order_is_decided_in_this_method": false}, "notes_on_the_results": {"notes": ["The anisotropy is not settled, since the spins' response to spin–orbit coupling could not be solved.", "The remaining notes are on the crystal's structure and ground state.", "The magnetic order is undecided, since the lowest states are too close to rank with confidence. DFT often gives a metal weak moments that the real one lacks, so this one's may not be real."]}, "run_times": {"this_calculation": ["r²SCAN single point with force-theorem magnetic anisotropy, stopped by an error (14 atoms, 216 k-points, spin-polarised): 41 s on 16 vCPUs (AMD EPYC)."]}}